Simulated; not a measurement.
{"formula": "C16H16ClN3O4", "space_group": "P-1", "property": "refractive index and optical absorption", "method": {"name": "r²SCAN+rVV10 by independent particles, moved to HSE06's gap, without excitons, local fields, phonons or spin–orbit coupling", "program": "dft", "known_error": "In our tests on three crystals of molecules or rare-gas atoms the refractive index was 6 to 9% too high, partly because their relaxed cells are denser than the measured ones."}, "notes": ["Local fields, which are strong in a molecule or a molecular ion, would lower the index most along its bonds, and can halve the birefringence, though they hardly changed a carbonate's.", "The onsets rest on HSE06's gap, which is too narrow in such crystals, and leave out excitons, which lower a real edge and so take back much of that error, or reverse it. In our two tests, that gap lay 0.3 and 0.4 eV above the measured edge of absorption.", "Coordinates of k are in the reciprocal axes of the conventional cell.", "The remaining notes are on the crystal's structure and ground state.", "In a crystal of molecules, the gap in r²SCAN+rVV10 was typically 35 to 45% narrower than by G₀W₀ in our tests."], "caution": "The crystal's structure or ground state is in some doubt; see the notes after the results.", "values": {"refractive_index_at_long_wavelengths": 1.71, "electronic_permittivity": 2.93, "refractive_index_at_589_nm": 1.74, "refractive_index_at_589_nm_by_polarisation": {"at 51° from a": 1.67, "at 50° from a": 1.72, "at 26° from b": 1.84}, "birefringence_at_long_wavelengths": 0.163, "birefringence_at_589_nm": 0.177, "abbe_number": 30, "onset_of_direct_absorption_at_1_per_μm_eV": 4.38, "onset_above_band_gap_eV": 0.02, "onset_of_direct_absorption_at_10_per_μm_eV": 5.07, "direct_absorption_at_589_nm_per_μm": 0, "efficiency_of_an_ideal_solar_cell_0.5_μm_thick_by_direct_absorption_percent": 0.0}, "structure": {"cell": {"a": 8.866, "b": 10.189, "c": 11.12, "alpha": 123.15, "beta": 91.94, "gamma": 109.24}, "sites": [["C", "2i", 0.0611, 0.1682, 0.2475], ["C", "2i", 0.0513, 0.2994, 0.2443], ["C", "2i", 0.1245, 0.7355, 0.14], ["C", "2i", 0.1673, 0.2086, 0.3693], ["C", "2i", 0.1504, 0.4713, 0.3616], ["C", "2i", 0.1474, 0.6103, 0.3479], ["C", "2i", 0.1438, 0.2771, 0.8586], ["C", "2i", 0.2062, 0.7813, 0.5029], ["C", "2i", 0.2616, 0.3793, 0.4879], ["C", "2i", 0.256, 0.5132, 0.4852], ["C", "2i", 0.2465, 0.6783, 0.1653], ["C", "2i", 0.3526, 0.1532, 0.06], ["C", "2i", 0.3615, 0.6965, 0.6156], ["C", "2i", 0.375, 0.8305, 0.588], ["C", "2i", 0.3857, 0.6779, 0.1132], ["C", "2i", 0.4315, 0.7119, 0.0032], ["H", "2i", 0.0306, 0.7303, 0.8504], ["H", "2i", 0.0104, 0.9657, 0.845], ["H", "2i", 0.0226, 0.5746, 0.2917], ["H", "2i", 0.113, 0.7659, 0.5613], ["H", "2i", 0.0963, 0.1406, 0.767], ["H", "2i", 0.1769, 0.1061, 0.3704], ["H", "2i", 0.1669, 0.2958, 0.965], ["H", "2i", 0.2228, 0.0643, 0.0082], ["H", "2i", 0.2552, 0.3492, 0.8466], ["H", "2i", 0.3095, 0.7232, 0.7105], ["H", "2i", 0.3438, 0.4108, 0.5834], ["H", "2i", 0.3678, 0.2725, 0.1649], ["H", "2i", 0.4234, 0.0938, 0.079], ["H", "2i", 0.4164, 0.9576, 0.6939], ["H", "2i", 0.465, 0.8383, 0.5247], ["H", "2i", 0.4852, 0.7079, 0.6482], ["O", "2i", 0.024, 0.3423, 0.852], ["O", "2i", 0.1592, 0.8412, 0.1141], ["O", "2i", 0.3334, 0.6574, 0.8915], ["O", "2i", 0.4067, 0.1889, 0.9561], ["N", "2i", 0.2536, 0.6231, 0.2514], ["N", "2i", 0.39, 0.5918, 0.2523], ["N", "2i", 0.4692, 0.6243, 0.1687], ["Cl", "2i", 0.2056, 0.9529, 0.4936]], "relaxed_in": "r²SCAN+rVV10", "starting_structure": "a measured one from the Crystallography Open Database"}, "ground_state": {"method": "r²SCAN+rVV10", "program": "dft", "energy_above_hull_meV_per_atom": 282, "magnetic_order": "none"}, "notes_on_the_results": {"notes": ["Every transition is moved up by 0.83 eV, which makes the least direct gap 4.38 eV, as in HSE06. The band gap in HSE06 is 4.35 eV, and without phonons nothing is absorbed between the two.", "The transition across r²SCAN+rVV10's least direct gap, at the zone-boundary point k = (0, 0.5, −0.5), is weak: its Kane energy 2|p|²/m is 0.05 eV, as a mean over polarisations. The first transition at that point whose mean Kane energy is 1 eV or more lies 1.11 eV higher.", "Some polarisation reaches 1 per μm at 4.38 eV, and at 4.70 eV all of them do, a spread of 0.33 eV. The first polarisation lies at 34° from c and the last at 34° from c, 58° apart. In between, the strongest absorption falls back to 0.41 per μm, at 4.46 eV.", "Up to 11 eV, the mean ε₂, smoothed by 0.1 eV, has peaks of 0.91 at 5.1 eV, 5.2 at 5.9 eV and 1.4 at 8.4 eV.", "The remaining notes are on the crystal's structure and ground state.", "The crystal's relaxation moved far from the starting structure.", "Its volume ends 8% smaller than in the measured structure from which it began. The calculation leaves out thermal and zero-point expansion."]}, "run_times": {"this_property": ["HSE06 single point with band energies (80 atoms, 8 k-points, bands at 5 k-points): 58 s on 32 vCPUs (AMD EPYC).", "r²SCAN+rVV10 single point with independent-particle optics (80 atoms, 24 k-points, 314 bands, k·p interpolation between the k-points): 36 s on 16 vCPUs (AMD EPYC).", "r²SCAN+rVV10 single point with independent-particle optics (80 atoms, 24 k-points, 1 k-point for the optics, 119 empty bands): 36 s on 16 vCPUs (AMD EPYC).", "Together these used 50 vCPU-minutes."]}}